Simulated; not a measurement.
{"formula": "HfTiFe4", "space_group": "F-43m", "property": "band gap", "method": {"name": "HSE06, without phonons or spin–orbit coupling", "program": "dft", "known_error": "In our tests HSE06 closed several narrow gaps, of up to 0.3 eV, and an optical one of 0.75 eV. A zero can also be false where the real crystal has a lower symmetry."}, "notes": ["The remaining notes are on the crystal's structure and ground state.", "r²SCAN can give a metal moments that are too large, or that the real one lacks, and can choose the wrong order."], "caution": "The crystal's structure or ground state is in some doubt; see the notes after the results.", "values": {"band_gap_eV": 0.0}, "structure": {"cell": {"a": 6.934}, "sites": [["Hf", "4a", 0, 0, 0], ["Ti", "4c", 0.25, 0.25, 0.25], ["Fe", "16e", 0.6248, 0.6248, 0.6248]], "relaxed_in": "r²SCAN", "starting_structure": "a calculated one from the Alexandria database"}, "ground_state": {"method": "r²SCAN", "program": "dft", "energy_above_hull_meV_per_atom": 0, "band_gap_eV": 0.0, "band_gap_with_spin_orbit_eV": 0.0, "magnetic_order": "ferrimagnetic"}, "notes_on_the_results": {"notes": ["Neither spin has a gap at the Fermi level in HSE06.", "The remaining notes are on the crystal's structure and ground state.", "Learned potentials relaxed some other structures of this formula and put them higher, and DFT didn't calculate them, so one may still be lower."]}, "run_times": {"this_property": ["HSE06 single point with band energies (6 atoms, 6×6×6 k-mesh, bands at 6 k-points, spin-polarised): 2.4 min on 16 vCPUs (AMD EPYC).", "HSE06 single point (6 atoms, 6×6×6 k-mesh, spin-polarised): 47 s on 16 vCPUs (AMD EPYC).", "Together these used 50 vCPU-minutes."]}}